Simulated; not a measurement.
{"formula": "SrFe(TeO3)2", "space_group": "C2/c", "property": "altermagnetism and spin splitting", "method": {"name": "r²SCAN+U (U = 2.5 eV on Fe)", "program": "dft", "known_error": "Its classing of a given order agreed with a second analysis for all 137 antiferromagnets in our tests, so it is as sure as the calculated order and structure."}, "notes": ["These values belong to the calculated collinear order, which may well not be the real one, and another order would have others.", "The values leave out spin–orbit coupling.", "The remaining notes are on the crystal's structure and ground state.", "In our tests on oxides, the gap in r²SCAN with a U missed measured ones by 0.5 eV on average, and was about as often too wide as too narrow.", "r²SCAN+U can choose the wrong magnetic order, or give one to a crystal that really has none."], "caution": "The crystal's structure or ground state is in some doubt; see the notes after the results.", "values": {"is_altermagnet": false, "largest_spin_moment_within_a_sphere_μB": 3.38}, "structure": {"cell": {"a": 9.093, "b": 12.911, "c": 7.581, "beta": 124.59}, "sites": [["Sr", "4e", 0, 0.0547, 0.25], ["Fe", "4e", 0, 0.7786, 0.25], ["Te", "8f", 0.15, 0.4046, 0.1626], ["O", "8f", 0.0908, 0.1102, 0.6291], ["O", "8f", 0.1548, 0.3346, 0.955], ["O", "8f", 0.1729, 0.4608, 0.587]], "relaxed_in": "r²SCAN+U (U = 2.5 eV on Fe)", "starting_structure": "a calculated one from the Alexandria database"}, "ground_state": {"method": "r²SCAN+U", "program": "dft", "energy_above_hull_meV_per_atom": 172, "magnetic_order": "antiferromagnetic"}, "notes_on_the_results": {"notes": ["In the calculated order, spins are opposed in all of the Fe–Fe pairs at 4.00 Å. The real crystal's pattern can be another.", "It isn't an altermagnet, since an inversion takes one spin's atoms to the other's, which makes the two spins' bands the same at every k-point. None of the orders that were searched is one.", "The remaining notes are on the crystal's structure and ground state.", "The crystal's relaxation moved far from the starting structure."]}}